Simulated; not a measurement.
{"formula": "RbI", "space_group": "Fm-3m", "property": "the optical frequencies, with the atoms that move in each", "method": {"name": "lattice dynamics at Γ, starting from the crystal as relaxed in optB88-vdW", "program": "VASP 6.6.1", "run_in": "optB88-vdW", "as_run": ["VASP calculated the vibrations at Γ from displacements in optB88-vdW, for the relaxed crystal."], "in_general": "The harmonic frequencies at the zone centre of the primitive cell are calculated in the ground state's own method and magnetic order, for a metal or an insulator. They leave out the longitudinal shift, anharmonicity and the rest of the zone, so they can't show that a crystal is stable. Against 15 or more crystals' measurements, r²SCAN's and HSE06's highest frequency was typically 2 or 3% off, more if soft. Our DFT code gives the force constants, or VASP the forces on displaced atoms, from which our own scripts take them. The scripts impose the crystal's symmetry and the acoustic sum rule, and find the modes."}, "notes": ["VASP calculated the vibrations at Γ from displacements in optB88-vdW, for the relaxed crystal."], "values": {"lowest_optical_vibration_at_Γ_in_cm⁻¹": 81, "highest_vibration_at_Γ_without_the_longitudinal_shift_in_cm⁻¹": 81}, "structure": {"cell": {"a": 7.312}, "sites": [["Rb", "4a", 0, 0, 0], ["I", "4b", 0.5, 0.5, 0.5]], "relaxed_in": "optB88-vdW", "starting_structure": "a measured one from the Crystallography Open Database"}, "notes_on_the_results": {"notes": ["Optical vibrations at Γ in cm⁻¹: 81 (×3). Its kinetic energy is 60% Rb and 40% I. In a polar crystal these are the transverse frequencies.", "Each element's frequency in cm⁻¹, if one of its atoms moved in every primitive cell, all in step, with the other atoms held, as a root mean square over sites and directions: Rb 63 and I 51. The root mean square of all the frequencies at Γ, with the three acoustic ones as zero, is 57 cm⁻¹."]}, "run_times": {"this_calculation": ["VASP, optB88-vdW forces in one displaced cell for Γ phonons, 2 runs (2 atoms, 5×5×5 k-mesh): 39 to 42 s each on 16 vCPUs."]}}